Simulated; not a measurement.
{"formula": "YSc2Cu3", "space_group": "P4/mmm", "property": "Bader charges", "method": {"name": "r²SCAN, with Bader's analysis of the density", "program": "our DFT code", "known_error": "In our tests on over 100 crystals, our DFT code's and VASP's mean charges of an element differed by 0.01 e in the median, and by about 0.3 e at most, in perchlorates, where our DFT code's match a calculation with all the electrons."}, "notes": ["A Bader charge is not an oxidation state: in a salt it's usually smaller, and in an alloy it also counts how the atoms share the space.", "Our own script averages the atoms' charges, and gives any maximum of the density on a bond between two like atoms of a non-metal or metalloid to those atoms.", "Electrons between the atoms, as in an electride, count as an atom's unless the density has a maximum there."], "values": {"mean_charges_e": {"Y": 1.48, "Sc": 1.49, "Cu": -1.49}, "mean_basin_volumes_Å3": {"Y": 16.6, "Sc": 11.7, "Cu": 23.0}}, "structure": {"cell": {"a": 3.319, "c": 9.88}, "sites": [["Y", "1a", 0, 0, 0], ["Sc", "2g", 0, 0, 0.3403], ["Cu", "1d", 0.5, 0.5, 0.5], ["Cu", "2h", 0.5, 0.5, 0.1916]], "relaxed_in": "r²SCAN", "starting_structure": "a calculated one from the Alexandria database"}, "ground_state": {"method": "r²SCAN", "program": "our DFT code", "energy_above_hull_meV_per_atom": 16, "magnetic_order": "none"}, "run_times": {"this_property": ["Our DFT code, r²SCAN single point with Bader charges (6 atoms, 864 k-points): 15 s on 4 vCPUs (AMD EPYC)."]}}